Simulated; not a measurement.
{"formula": "RhGa3", "space_group": "P4_2/mnm", "property": "relaxed structure and ground state", "method": {"name": "r²SCANh", "program": "dft", "in_general": "The crystal is relaxed with density functional theory in a plane-wave PAW code, using r²SCANh, a hybrid of r²SCAN with a tenth of exact exchange, with spin. DFT starts from a learned potential's guess (PET-MAD or PET-OMat) where that lies near the starting structure, and from the starting structure too where the guess goes far. A few collinear magnetic orders are tried wherever a moment survives, and the relaxation keeps the starting symmetry unless such an order lowers it. All this is at 0 K, for perfectly ordered crystals, without zero-point energy, spin–orbit coupling, a Hubbard U or long-range dispersion forces. Here r²SCAN relaxes each crystal first and searches its magnetic orders. r²SCANh then relaxes it again on a coarser k-mesh, and its energy is corrected to the usual mesh by the change that r²SCAN shows between the two. That leaves an error of about 2 meV per atom in an insulator, and up to 20 in a metal. Where both functionals give a crystal no moments and a gap of over 0.15 eV, and r²SCAN shows that the coarser mesh displaces its structure, that is corrected in the same way."}, "notes": ["r²SCANh began from r²SCAN's result, and ran on a coarser k-mesh. Its energy is corrected to the usual mesh by the change that r²SCAN shows between the two, which in a metal leaves it uncertain by 5 to 20 meV per atom."], "structure": {"cell": {"a": 6.47, "c": 6.536}, "sites": [["Rh", "4f", 0.159, 0.159, 0], ["Ga", "4c", 0, 0.5, 0], ["Ga", "8j", 0.3585, 0.3585, 0.2455]], "relaxed_in": "r²SCANh", "starting_structure": "a calculated one from the Materials Project", "before_relaxation": {"space_group": "P4_2/mnm", "cell": {"a": 6.484, "c": 6.594}, "sites": [["Rh", "4f", 0.1601, 0.1601, 0], ["Ga", "4c", 0, 0.5, 0], ["Ga", "8j", 0.3571, 0.3571, 0.2493]]}}, "values": {"volume_Å3_per_atom": 17.1, "density_g_per_cm3": 7.58, "formation_energy_eV_per_atom": -0.506, "band_gap_eV": 0.0, "magnetic_order": "none"}, "notes_on_the_results": {"notes": ["Relaxed RhGa₃: space group P4_2/mnm, 16 atoms in the primitive cell, 17.10 Å³ per atom, 7.58 g/cm³", "Neighbours: Rh has 8 Ga (4 at 2.43 and 4 at 2.56 Å) and 1 Rh at 2.91 Å. Ga1 has 2 Rh at 2.43 Å (180° apart) and 8 Ga (4 at 2.97 and 4 at 3.00 Å). Ga2 has 3 Rh (1 at 2.43 and 2 at 2.56 Å) and 5 Ga (1 at 2.59, 2 at 2.97 and 2 at 3.00 Å).", "Formation energy: −0.506 eV per atom, from fcc Rh (space group Fm-3m) and α-Ga (space group Cmce).", "Magnetism: no moments. No lower state with moments came from a search in r²SCAN, or from a start with high spins in r²SCANh.", "r²SCAN had relaxed the crystal to 17.28 Å³ per atom.", "Band gap (r²SCANh): none, so it is a metal."]}, "run_times": {"this_calculation": ["r²SCAN single point, 6 runs (16 atoms): from 7 s (54 k-points) to 70 s (320 k-points) on 4 vCPUs, summing to 2.9 min.", "r²SCAN relaxation (16 atoms, 128 k-points, 7 steps): 16 s on 16 vCPUs (AMD EPYC).", "r²SCANh single point (16 atoms, 54 k-points): 87 s on 16 vCPUs (Intel Xeon).", "r²SCANh single point, 2 runs (16 atoms, 54 k-points, spin-polarised): 2.7 to 2.9 min each on 32 vCPUs.", "r²SCANh relaxation (16 atoms, 54 k-points, 6 steps): 7.8 min on 16 vCPUs (Intel Xeon).", "Together these used 5.7 vCPU-hours."]}}